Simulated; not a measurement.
{"formula": "AgAu2Al2", "space_group": "P4/mbm", "property": "plasma frequency and Fermi velocity", "method": {"name": "r²SCAN", "program": "The DFT code and BoltzTraP2 26.3.1", "known_error": "In our tests on 28 metals, its plasma frequencies missed the measured ones by 13% in the median and were mostly too high, most of all in the magnets Fe and FeSn, at 1.7 and 2.6 times the measured."}, "notes": ["BoltzTraP2 interpolated the bands from 2046 irreducible k-points. The sums over the Fermi surface are at 300 K, without spin–orbit coupling. The plasma frequency is Drude's, unscreened. All electrons are taken to have one mean free path λ, which isn't calculated. Correlations that make electrons heavier are left out."], "values": {"plasma_frequency_eV": 6.4, "rms_fermi_velocity_1e5_m_per_s": 9.86, "resistivity_times_mean_free_path_1e-16_ohm_m2": 12.7, "lowest_plasma_frequency_eV": 5.95, "highest_plasma_frequency_eV": 7.23, "resistivity_times_mean_free_path_along_best_axis_1e-16_ohm_m2": 10.2, "resistivity_times_mean_free_path_along_worst_axis_1e-16_ohm_m2": 14.4}, "structure": {"cell": {"a": 7.438, "c": 3.065}, "sites": [["Ag", "2a", 0, 0, 0], ["Au", "4g", 0.1407, 0.6407, 0], ["Al", "4h", 0.3413, 0.8413, 0.5]], "relaxed_in": "r²SCAN", "starting_structure": "a calculated one from the Alexandria database"}, "ground_state": {"method": "r²SCAN", "program": "dft", "energy_above_hull_meV_per_atom": 112, "magnetic_order": "none"}, "notes_on_the_results": {"notes": ["The plasma frequency is 5.95 eV in the ab plane and 7.23 along c, with a root mean square of 6.40. On their own k-mesh, these sums have 0.27 states per eV and atom at the Fermi level.", "The resistivity times λ is 14.4 × 10⁻¹⁶ Ω m² in the ab plane and 10.2 along c, with a harmonic mean of 12.7."]}, "run_times": {"this_property": ["r²SCAN single point with band energies (10 atoms, 252 k-points, bands at 60 k-points): 23 s on 4 vCPUs (Intel Xeon).", "r²SCAN single point with band energies, 9 runs (10 atoms, 252 k-points): from 9 s (bands at 320 k-points) to 25 s (bands at 1,023 k-points) on 16 vCPUs (Intel Xeon), summing to 2.5 min.", "BoltzTraP2, band interpolation and Boltzmann transport, 5 runs (10 atoms): from 11 s (6 bands, 60 irreducible k-points) to 39 s (7 bands, 2,046 irreducible k-points) on 4 vCPUs (AMD EPYC), summing to 1.7 min.", "Together these used 49 vCPU-minutes."]}}